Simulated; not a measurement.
{"formula": "Nb3ICl7", "space_group": "P3m1", "property": "Bader charges", "method": {"name": "r²SCAN+rVV10, with Bader's analysis of the density", "program": "our DFT code", "known_error": "In our tests on over 100 crystals, our DFT code's and VASP's mean charges of an element differed by 0.01 e in the median, and by about 0.3 e at most, in perchlorates, where our DFT code's match a calculation with all the electrons."}, "notes": ["Sites are numbered by element in the order of the structure's list, and are given only where an element's atoms differ by 0.05 e or more.", "A Bader charge is not an oxidation state: in a salt it's usually smaller, and in an alloy it also counts how the atoms share the space.", "Our own script averages the atoms' charges, and gives any maximum of the density on a bond between two like atoms of a non-metal or metalloid to those atoms.", "The values leave out spin–orbit coupling.", "The remaining notes are on the crystal's structure and ground state.", "r²SCAN+rVV10 can choose the wrong magnetic order, or give one to a crystal that really has none."], "caution": "The crystal's structure or ground state is in some doubt; see the notes after the results.", "structure": {"cell": {"a": 6.828, "c": 6.824}, "sites": [["Nb", "3d", 0.1386, 0.8614, 0], ["I", "1a", 0, 0, 0.3216], ["Cl", "1b", "1/3", "2/3", 0.798], ["Cl", "3d", 0.5012, 0.4988, 0.1919], ["Cl", "3d", 0.8342, 0.1658, 0.762]], "relaxed_in": "r²SCAN+rVV10", "starting_structure": "a calculated one from the Alexandria database"}, "values": {"mean_charges_e": {"Nb": 1.54, "I": -0.26, "Cl": -0.62}, "charges_of_unlike_sites_e": {"Cl1": -0.65, "Cl2": -0.64, "Cl3": -0.59}, "mean_basin_volumes_Å3": {"Nb": 13.6, "I": 35.2, "Cl": 27.3}}, "ground_state": {"method": "r²SCAN+rVV10", "program": "our DFT code", "energy_above_hull_meV_per_atom": 15, "magnetic_order": "antiferromagnetic"}, "notes_on_the_results": {"notes": ["The basins leave out 3% of the cell, where the density is under 0.001 electrons per bohr³.", "The remaining notes are on the crystal's structure and ground state.", "In r²SCAN+rVV10, a gap as narrow as this crystal's is often half the real one, or less."]}, "run_times": {"this_property": ["Our DFT code, r²SCAN+rVV10 single point with Bader charges (22 atoms, 72 k-points, spin-polarised): 63 s on 16 vCPUs (Intel Xeon)."]}}